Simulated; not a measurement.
{"material": "amorphous Al₀.₆Si₀.₄O₀.₃₈N₀.₈₈ on GaSb", "family": "amorphous insulators on silicon, germanium and other cubic channels", "design": {"channel": "GaSb", "host": "Al", "guest": "Si", "share": 0.4, "nitrogen": 0.7}, "what": "one periodic stack of amorphous Al₀.₆Si₀.₄O₀.₃₈N₀.₈₈ and GaSb(001), with two interfaces", "formula": "Al54Ga48N86O36Sb40Si36", "method": "A stack is periodic, with two abrupt interfaces on GaSb(001), and has no native oxide, interlayer, hydrogen or fixed charge. Both of the channel's faces end in Ga. The insulator has just enough extra anions to take the electrons of the faces' cut bonds. The insulator was melted and quenched between the faces by the learned potential PET-MAD, with every mass set to 25 u, under restraints that keep the channel whole, its back bonds free of anions, the anions apart and the film unpolarised. Then r²SCAN relaxed it for up to about eight steps at one k-point, with the channel's inner planes held, and lined up the two sides by the potentials at their atoms. The insulator's edges are medians over 6 cells of the glass alone, which PET-MAD quenched and r²SCAN relaxed. They are from PBE0 with 1/ε∞ of exact exchange, in one snapshot of PET-MAD's zero-point and 300 K vibrations. The channel's edges are HSE06's at r²SCAN's lattice, with the valence edge raised as spin–orbit coupling raises r²SCAN's. The code is our DFT code, but for the channel's lattice and spin–orbit shift and the glass's ε∞, which are VASP's.", "check_against_measurements": {"summary": "This method failed its check, against internal photoemission from one group on 12 channels and photoemission from seven groups on silicon. Between channels, a change in the insulator's conduction edge over the channel's valence edge was 0.68 eV off (root mean square), where 0.5 was allowed and predicting no change gives 0.70. A change of insulator was 0.69 eV off for electrons, against 0.64, and 0.87 for holes, against 0.92. Without silica, both were about twice as far off as predicting no change. Against internal photoemission, the conduction edges of insulators other than silica lay 0.5 eV too low on silicon, on average, and 0.5 eV too high on germanium. Barriers for holes were 0.7 eV too high on average, and Al₂O₃'s and HfO₂'s on silicon 0.9 to 2.3 eV too high. Nine of the alloy channels weren't compared, SiGe among them. The channel's gap, which the barrier for electrons subtracts, is unchecked, as are the density, the permittivity and the bonds.", "properties": {}}, "caveats": ["The potential feels no long-range field, and it sets where the ions near the interface end up, and so the interface's dipole. Melting eight pairs again in r²SCAN moved their mean barriers by up to 0.7 eV, and the standard errors leave that out.", "A stack has a gap if r²SCAN gives it over 0.3 eV at its one k-point. The others are averaged in, and the mean is unsound if they are the majority.", "By our own rule, a cell is partly crystallised if its cations' strongest Bragg peak is over half a perfect crystal's. Glassy ones have 0.15 to 0.4 of it, and some lie between.", "The hybrid's gaps of these glasses can miss those of real films by about 2 eV either way. Silica's is 9.9 eV against a measured 8.9 (Afanas'ev and Stesmans, 2000)."], "this_stack": {"electron_barrier_ev": 1.701, "hole_barrier_ev": 2.753, "r2scan_gap_at_one_k_point_ev": 1.0}, "mean_of_all_stacks": {"electron_barrier_ev": 2.067, "hole_barrier_ev": 2.385, "percent_with_a_gap": 70.0}, "partly_crystallised": false, "strongest_bragg_peak_of_the_cations": 0.129, "mean_atom_of_the_channel_faces": {"bonds_to_insulator_anions": 1.75, "bonds_to_insulator_cations": 0.438, "bonds_along_the_face": 0.0, "share_with_under_four_bonds": 0.25}, "largest_force_left_ev_angstrom": 0.099, "quench_ps": 13.8, "structure_from_learned_potential": {"lattice_angstrom": [[12.272, 0.0, 0.0], [0.0, 12.272, 0.0], [0.0, 0.0, 34.203]], "sites_fractional": [["Ga", 0.0219, 0.9649, 0.4502], ["Ga", 0.2489, 0.2756, 0.448], ["Ga", 0.9884, 0.5553, 0.4487], ["Ga", 0.2941, 0.7749, 0.4479], ["Ga", 0.5248, 0.0487, 0.4439], ["Ga", 0.7411, 0.2485, 0.4547], ["Ga", 0.4862, 0.5173, 0.4455], ["Ga", 0.6939, 0.7515, 0.4486], ["Sb", 0.11, 0.3966, 0.4081], ["Sb", 0.3709, 0.1471, 0.4007], ["Sb", 0.1458, 0.872, 0.4002], ["Sb", 0.3807, 0.638, 0.3969], ["Sb", 0.6237, 0.3793, 0.4071], ["Sb", 0.8852, 0.1182, 0.4109], ["Sb", 0.6139, 0.8933, 0.4009], ["Sb", 0.8519, 0.6468, 0.4023], ["Ga", 0.0007, 0.2517, 0.3622], ["Ga", 0.2568, 0.0095, 0.3573], ["Ga", 0.0013, 0.752, 0.3586], ["Ga", 0.2468, 0.501, 0.3594], ["Ga", 0.5072, 0.2587, 0.3579], ["Ga", 0.7602, 0.0068, 0.36], ["Ga", 0.5055, 0.7573, 0.3551], ["Ga", 0.7476, 0.4986, 0.3597], ["Sb", 0.125, 0.125, 0.314], ["Sb", 0.375, 0.375, 0.314], ["Sb", 0.125, 0.625, 0.314], ["Sb", 0.375, 0.875, 0.314], ["Sb", 0.625, 0.125, 0.314], ["Sb", 0.875, 0.375, 0.314], ["Sb", 0.625, 0.625, 0.314], ["Sb", 0.875, 0.875, 0.314], ["Ga", 0.0, 0.0, 0.2691], ["Ga", 0.25, 0.25, 0.2691], ["Ga", 0.0, 0.5, 0.2691], ["Ga", 0.25, 0.75, 0.2691], ["Ga", 0.5, 0.0, 0.2691], ["Ga", 0.75, 0.25, 0.2691], ["Ga", 0.5, 0.5, 0.2691], ["Ga", 0.75, 0.75, 0.2691], ["Sb", 0.125, 0.375, 0.2243], ["Sb", 0.375, 0.125, 0.2243], ["Sb", 0.125, 0.875, 0.2243], ["Sb", 0.375, 0.625, 0.2243], ["Sb", 0.625, 0.375, 0.2243], ["Sb", 0.875, 0.125, 0.2243], ["Sb", 0.625, 0.875, 0.2243], ["Sb", 0.875, 0.625, 0.2243], ["Ga", 0.0, 0.25, 0.1794], ["Ga", 0.25, 0.0, 0.1794], ["Ga", 0.0, 0.75, 0.1794], ["Ga", 0.25, 0.5, 0.1794], ["Ga", 0.5, 0.25, 0.1794], ["Ga", 0.75, 0.0, 0.1794], ["Ga", 0.5, 0.75, 0.1794], ["Ga", 0.75, 0.5, 0.1794], ["Sb", 0.125, 0.125, 0.1346], ["Sb", 0.375, 0.375, 0.1346], ["Sb", 0.125, 0.625, 0.1346], ["Sb", 0.375, 0.875, 0.1346], ["Sb", 0.625, 0.125, 0.1346], ["Sb", 0.875, 0.375, 0.1346], ["Sb", 0.625, 0.625, 0.1346], ["Sb", 0.875, 0.875, 0.1346], ["Ga", 0.004, 0.9982, 0.0909], ["Ga", 0.2581, 0.2421, 0.0873], ["Ga", 0.003, 0.503, 0.087], ["Ga", 0.2595, 0.744, 0.0852], ["Ga", 0.4899, 0.008, 0.0886], ["Ga", 0.7525, 0.2478, 0.0913], ["Ga", 0.5014, 0.5063, 0.0842], ["Ga", 0.7606, 0.7359, 0.0895], ["Sb", 0.1592, 0.3908, 0.0438], ["Sb", 0.3643, 0.114, 0.0339], ["Sb", 0.1214, 0.8735, 0.0442], ["Sb", 0.3842, 0.637, 0.0312], ["Sb", 0.6343, 0.368, 0.0465], ["Sb", 0.8891, 0.1315, 0.0476], ["Sb", 0.6329, 0.8798, 0.0541], ["Sb", 0.8762, 0.6163, 0.039], ["Ga", 0.9937, 0.2964, 0.0127], ["Ga", 0.1942, 0.9897, 0.9848], ["Ga", 0.9766, 0.7776, 0.9975], ["Ga", 0.3044, 0.4539, 0.9835], ["Ga", 0.4901, 0.2673, 0.9993], ["Ga", 0.7837, 0.973, 0.0125], ["Ga", 0.513, 0.8063, 0.9971], ["Ga", 0.7722, 0.4604, 0.9938], ["N", 0.7706, 0.8827, 0.663], ["Al", 0.0472, 0.4017, 0.6093], ["Al", 0.2248, 0.6671, 0.8759], ["Si", 0.4735, 0.559, 0.7855], ["N", 0.9712, 0.3281, 0.7832], ["N", 0.3481, 0.5372, 0.767], ["Al", 0.5529, 0.9264, 0.7339], ["N", 0.6161, 0.2577, 0.7158], ["N", 0.7393, 0.8836, 0.577], ["N", 0.7452, 0.8767, 0.9061], ["Al", 0.7557, 0.2588, 0.5563], ["Al", 0.3603, 0.5807, 0.6468], ["N", 0.5853, 0.5701, 0.5456], ["N", 0.3706, 0.4962, 0.4814], ["N", 0.101, 0.3759, 0.8566], ["Al", 0.2802, 0.781, 0.532], ["Si", 0.2022, 0.7124, 0.6541], ["Si", 0.7398, 0.239, 0.6936], ["O", 0.891, 0.2703, 0.5749], ["N", 0.8163, 0.9247, 0.7683], ["Al", 0.7888, 0.8006, 0.6155], ["Si", 0.5318, 0.7608, 0.83], ["Al", 0.0807, 0.2373, 0.7664], ["Al", 0.0606, 0.8144, 0.5966], ["O", 0.4107, 0.8967, 0.7301], ["Si", 0.4762, 0.6323, 0.5666], ["Si", 0.3415, 0.4576, 0.8981], ["N", 0.1872, 0.845, 0.6333], ["O", 0.6935, 0.0484, 0.9738], ["N", 0.5094, 0.1773, 0.5552], ["N", 0.0038, 0.7733, 0.9372], ["Al", 0.0609, 0.782, 0.8422], ["N", 0.2267, 0.0712, 0.6795], ["O", 0.3178, 0.7074, 0.6818], ["N", 0.4871, 0.4509, 0.9], ["N", 0.04, 0.1461, 0.6271], ["Si", 0.9562, 0.2554, 0.5288], ["Al", 0.3121, 0.7859, 0.7264], ["N", 0.9266, 0.5036, 0.8144], ["Si", 0.0045, 0.9985, 0.5351], ["O", 0.6103, 0.6012, 0.4605], ["O", 0.9054, 0.4143, 0.902], ["O", 0.6028, 0.0378, 0.6185], ["Al", 0.6364, 0.8393, 0.5443], ["O", 0.2415, 0.2537, 0.6482], ["O", 0.7598, 0.2327, 0.6464], ["N", 0.4449, 0.4022, 0.9805], ["O", 0.4252, 0.8352, 0.8337], ["Al", 0.9785, 0.6164, 0.6974], ["Al", 0.7113, 0.7477, 0.8763], ["Al", 0.7814, 0.5134, 0.9048], ["N", 0.1201, 0.52, 0.7812], ["Al", 0.8361, 0.7997, 0.9404], ["N", 0.2316, 0.6101, 0.6229], ["Al", 0.5305, 0.3302, 0.5541], ["O", 0.7498, 0.6111, 0.7827], ["Si", 0.5599, 0.2034, 0.9002], ["Al", 0.9195, 0.8213, 0.762], ["N", 0.9389, 0.0675, 0.8786], ["N", 0.1118, 0.0072, 0.9395], ["O", 0.2603, 0.8555, 0.9538], ["N", 0.6199, 0.0191, 0.7761], ["O", 0.4936, 0.5044, 0.8294], ["O", 0.5336, 0.4773, 0.7507], ["Al", 0.4727, 0.3569, 0.8424], ["Si", 0.583, 0.0725, 0.5715], ["N", 0.7112, 0.1086, 0.5583], ["N", 0.0184, 0.3687, 0.5128], ["Al", 0.1647, 0.3599, 0.5316], ["N", 0.8672, 0.0059, 0.5267], ["Si", 0.5142, 0.1764, 0.5037], ["Si", 0.2182, 0.2974, 0.8427], ["N", 0.001, 0.9486, 0.6666], ["Al", 0.8993, 0.2275, 0.6265], ["Al", 0.0902, 0.5277, 0.835], ["N", 0.8431, 0.249, 0.8486], ["N", 0.9909, 0.6264, 0.4949], ["O", 0.8314, 0.1594, 0.7761], ["Al", 0.1796, 0.0974, 0.8179], ["N", 0.3877, 0.0092, 0.6298], ["N", 0.2412, 0.4332, 0.9319], ["Al", 0.1714, 0.8567, 0.7741], ["Al", 0.9128, 0.8346, 0.6778], ["Si", 0.4871, 0.5764, 0.877], ["Al", 0.0797, 0.7455, 0.5061], ["N", 0.6586, 0.0998, 0.9045], ["N", 0.5032, 0.312, 0.4958], ["Al", 0.8622, 0.9366, 0.8745], ["N", 0.3533, 0.6004, 0.8903], ["N", 0.1854, 0.5128, 0.5331], ["Si", 0.6555, 0.6182, 0.5057], ["Si", 0.9997, 0.467, 0.7704], ["O", 0.9075, 0.5696, 0.656], ["N", 0.3849, 0.4622, 0.6744], ["O", 0.4052, 0.0982, 0.8301], ["N", 0.8487, 0.0555, 0.6158], ["N", 0.1341, 0.3102, 0.581], ["N", 0.8267, 0.2364, 0.5051], ["Al", 0.1235, 0.1903, 0.6724], ["O", 0.339, 0.324, 0.7273], ["N", 0.2185, 0.6967, 0.4861], ["N", 0.0285, 0.9538, 0.5823], ["Si", 0.9103, 0.6019, 0.6112], ["Al", 0.273, 0.9458, 0.6032], ["N", 0.0144, 0.5351, 0.5845], ["Al", 0.7643, 0.0971, 0.5063], ["N", 0.4744, 0.6223, 0.6166], ["N", 0.9771, 0.4807, 0.7219], ["Al", 0.508, 0.1578, 0.7045], ["N", 0.0455, 0.14, 0.5397], ["O", 0.4054, 0.4009, 0.5548], ["N", 0.432, 0.0744, 0.4872], ["N", 0.0671, 0.2569, 0.7142], ["N", 0.4013, 0.1213, 0.7462], ["Al", 0.6609, 0.7171, 0.771], ["Al", 0.1245, 0.3639, 0.9122], ["N", 0.2686, 0.2986, 0.4999], ["Si", 0.7156, 0.9363, 0.8036], ["Al", 0.5615, 0.4159, 0.9456], ["O", 0.4288, 0.1801, 0.9018], ["N", 0.8406, 0.3055, 0.7165], ["Al", 0.9062, 0.1227, 0.8241], ["O", 0.3674, 0.8492, 0.4893], ["N", 0.0623, 0.6368, 0.8713], ["Al", 0.7383, 0.032, 0.6541], ["N", 0.0544, 0.9078, 0.4989], ["Al", 0.304, 0.8947, 0.8496], ["Si", 0.6609, 0.8081, 0.6787], ["N", 0.8451, 0.8552, 0.988], ["Al", 0.3958, 0.4622, 0.7262], ["Al", 0.1622, 0.603, 0.5773], ["Si", 0.7072, 0.502, 0.5599], ["Si", 0.3835, 0.3758, 0.5076], ["N", 0.2266, 0.2386, 0.792], ["Si", 0.8418, 0.2951, 0.7665], ["N", 0.5705, 0.6859, 0.871], ["N", 0.8171, 0.2178, 0.9369], ["N", 0.9305, 0.8109, 0.8626], ["Al", 0.5982, 0.347, 0.7596], ["O", 0.5458, 0.7611, 0.5744], ["Si", 0.9676, 0.3546, 0.6989], ["Al", 0.3795, 0.9078, 0.9326], ["N", 0.5862, 0.2541, 0.9489], ["Al", 0.9425, 0.3674, 0.8481], ["N", 0.5156, 0.8882, 0.9502], ["N", 0.3424, 0.9814, 0.8902], ["O", 0.77, 0.0997, 0.7001], ["O", 0.7578, 0.5335, 0.5153], ["Al", 0.7151, 0.3334, 0.8425], ["N", 0.8224, 0.6637, 0.906], ["N", 0.9068, 0.386, 0.9821], ["N", 0.6345, 0.7973, 0.726], ["N", 0.2147, 0.164, 0.8655], ["Si", 0.8028, 0.0041, 0.5715], ["O", 0.2311, 0.0974, 0.5974], ["N", 0.6757, 0.7562, 0.5027], ["Al", 0.641, 0.9622, 0.9317], ["Si", 0.3113, 0.1252, 0.6434], ["Si", 0.957, 0.7031, 0.8955], ["O", 0.0399, 0.8236, 0.7921], ["N", 0.3637, 0.6567, 0.5411], ["N", 0.0374, 0.2577, 0.9315], ["Si", 0.6965, 0.1672, 0.9502], ["N", 0.9271, 0.7453, 0.6137], ["Si", 0.7862, 0.5103, 0.8104], ["N", 0.1886, 0.8146, 0.8713], ["O", 0.0438, 0.1199, 0.8], ["Si", 0.2853, 0.583, 0.5076], ["Si", 0.9118, 0.3193, 0.939], ["Al", 0.0527, 0.1162, 0.9122], ["N", 0.327, 0.37, 0.8571], ["Si", 0.3538, 0.2454, 0.7661], ["O", 0.2241, 0.9607, 0.809], ["Al", 0.3437, 0.325, 0.6732], ["Si", 0.5526, 0.7317, 0.6224], ["N", 0.2031, 0.9037, 0.7255], ["N", 0.5628, 0.0236, 0.6909], ["N", 0.666, 0.8151, 0.8209], ["Si", 0.1171, 0.1746, 0.5846], ["O", 0.421, 0.2005, 0.6641], ["N", 0.1359, 0.7445, 0.5568], ["O", 0.2282, 0.5976, 0.8315], ["Si", 0.3491, 0.1081, 0.874], ["Si", 0.2338, 0.5998, 0.7831], ["N", 0.6391, 0.1323, 0.4751], ["Si", 0.5085, 0.9748, 0.6487], ["O", 0.0981, 0.6883, 0.6808], ["N", 0.7341, 0.3722, 0.7867], ["N", 0.5894, 0.2725, 0.8591], ["N", 0.6966, 0.4795, 0.9467], ["O", 0.6808, 0.7093, 0.6397], ["Al", 0.1341, 0.8641, 0.9236], ["Al", 0.501, 0.1193, 0.7931], ["Al", 0.1456, 0.9367, 0.678], ["N", 0.7347, 0.4792, 0.8548], ["N", 0.6692, 0.3714, 0.567], ["N", 0.5395, 0.8401, 0.6518], ["N", 0.971, 0.3468, 0.6492], ["Al", 0.8107, 0.1526, 0.889], ["Al", 0.7653, 0.0536, 0.7489], ["N", 0.2466, 0.731, 0.7696], ["Si", 0.982, 0.0178, 0.6245], ["O", 0.7923, 0.5633, 0.5897], ["O", 0.7845, 0.0116, 0.8362], ["N", 0.4773, 0.2816, 0.7894], ["Al", 0.4093, 0.96, 0.5186], ["N", 0.5232, 0.6843, 0.7881], ["Al", 0.3116, 0.0108, 0.7233], ["N", 0.9172, 0.7427, 0.7188], ["O", 0.3161, 0.9097, 0.5558], ["O", 0.5444, 0.9595, 0.5451], ["Al", 0.0214, 0.5137, 0.5285]]}, "structure_after_r2scan": {"lattice_angstrom": [[12.272, 0.0, 0.0], [0.0, 12.272, 0.0], [0.0, 0.0, 34.203]], "sites_fractional": [["Ga", 0.0191, 0.9554, 0.4524], ["Ga", 0.2456, 0.2715, 0.45], ["Ga", 0.9844, 0.551, 0.4488], ["Ga", 0.2874, 0.7638, 0.4497], ["Ga", 0.5162, 0.0407, 0.4455], ["Ga", 0.7366, 0.2343, 0.4565], ["Ga", 0.4826, 0.5074, 0.4469], ["Ga", 0.6883, 0.7411, 0.4504], ["Sb", 0.1083, 0.3936, 0.4091], ["Sb", 0.3711, 0.1456, 0.402], ["Sb", 0.1456, 0.8675, 0.4016], ["Sb", 0.3802, 0.6329, 0.3987], ["Sb", 0.6214, 0.3723, 0.4096], ["Sb", 0.8835, 0.1135, 0.4123], ["Sb", 0.611, 0.8875, 0.4036], ["Sb", 0.8474, 0.6445, 0.4031], ["Ga", 0.9993, 0.2495, 0.3623], ["Ga", 0.2555, 0.0082, 0.358], ["Ga", 0.9991, 0.7502, 0.3591], ["Ga", 0.2457, 0.4996, 0.3598], ["Ga", 0.5057, 0.2574, 0.358], ["Ga", 0.7568, 0.0027, 0.3609], ["Ga", 0.5031, 0.7549, 0.356], ["Ga", 0.7434, 0.4944, 0.3603], ["Sb", 0.125, 0.125, 0.314], ["Sb", 0.375, 0.375, 0.314], ["Sb", 0.125, 0.625, 0.314], ["Sb", 0.375, 0.875, 0.314], ["Sb", 0.625, 0.125, 0.314], ["Sb", 0.875, 0.375, 0.314], ["Sb", 0.625, 0.625, 0.314], ["Sb", 0.875, 0.875, 0.314], ["Ga", 0.0, 0.0, 0.2691], ["Ga", 0.25, 0.25, 0.2691], ["Ga", 0.0, 0.5, 0.2691], ["Ga", 0.25, 0.75, 0.2691], ["Ga", 0.5, 0.0, 0.2691], ["Ga", 0.75, 0.25, 0.2691], ["Ga", 0.5, 0.5, 0.2691], ["Ga", 0.75, 0.75, 0.2691], ["Sb", 0.125, 0.375, 0.2243], ["Sb", 0.375, 0.125, 0.2243], ["Sb", 0.125, 0.875, 0.2243], ["Sb", 0.375, 0.625, 0.2243], ["Sb", 0.625, 0.375, 0.2243], ["Sb", 0.875, 0.125, 0.2243], ["Sb", 0.625, 0.875, 0.2243], ["Sb", 0.875, 0.625, 0.2243], ["Ga", 0.0, 0.25, 0.1794], ["Ga", 0.25, 0.0, 0.1794], ["Ga", 0.0, 0.75, 0.1794], ["Ga", 0.25, 0.5, 0.1794], ["Ga", 0.5, 0.25, 0.1794], ["Ga", 0.75, 0.0, 0.1794], ["Ga", 0.5, 0.75, 0.1794], ["Ga", 0.75, 0.5, 0.1794], ["Sb", 0.125, 0.125, 0.1346], ["Sb", 0.375, 0.375, 0.1346], ["Sb", 0.125, 0.625, 0.1346], ["Sb", 0.375, 0.875, 0.1346], ["Sb", 0.625, 0.125, 0.1346], ["Sb", 0.875, 0.375, 0.1346], ["Sb", 0.625, 0.625, 0.1346], ["Sb", 0.875, 0.875, 0.1346], ["Ga", 0.0046, 0.9965, 0.0912], ["Ga", 0.2573, 0.2398, 0.0875], ["Ga", 0.0032, 0.5003, 0.0874], ["Ga", 0.2608, 0.7406, 0.0864], ["Ga", 0.4891, 0.0063, 0.0893], ["Ga", 0.7576, 0.243, 0.0913], ["Ga", 0.5, 0.5042, 0.0852], ["Ga", 0.761, 0.7341, 0.0906], ["Sb", 0.1503, 0.3823, 0.0438], ["Sb", 0.3578, 0.1047, 0.0349], ["Sb", 0.1136, 0.8595, 0.0468], ["Sb", 0.3776, 0.6277, 0.0321], ["Sb", 0.6281, 0.3589, 0.0486], ["Sb", 0.8898, 0.1246, 0.046], ["Sb", 0.6275, 0.8725, 0.0562], ["Sb", 0.8685, 0.6069, 0.0404], ["Ga", 0.9961, 0.2823, 0.0069], ["Ga", 0.1848, 0.9745, 0.9885], ["Ga", 0.9668, 0.7664, 0.0004], ["Ga", 0.2933, 0.4392, 0.9866], ["Ga", 0.4801, 0.2589, 0.0032], ["Ga", 0.7763, 0.9658, 0.0152], ["Ga", 0.5033, 0.7958, 0.001], ["Ga", 0.7605, 0.4505, 0.9963], ["N", 0.7624, 0.8664, 0.6654], ["Al", 0.0347, 0.3854, 0.6106], ["Al", 0.2088, 0.6504, 0.8788], ["Si", 0.4591, 0.5429, 0.7882], ["N", 0.956, 0.3099, 0.7867], ["N", 0.3335, 0.5202, 0.7702], ["Al", 0.5384, 0.9074, 0.7365], ["N", 0.6051, 0.2391, 0.7192], ["N", 0.7314, 0.8707, 0.5802], ["N", 0.7297, 0.8612, 0.9103], ["Al", 0.7493, 0.246, 0.5581], ["Al", 0.3512, 0.5641, 0.6483], ["N", 0.5803, 0.5593, 0.5475], ["N", 0.3662, 0.4848, 0.4832], ["N", 0.0867, 0.3555, 0.8601], ["Al", 0.2738, 0.7683, 0.5334], ["Si", 0.1931, 0.6963, 0.6565], ["Si", 0.7281, 0.2213, 0.6959], ["O", 0.8843, 0.2564, 0.5776], ["N", 0.8016, 0.9077, 0.771], ["Al", 0.7788, 0.7837, 0.6175], ["Si", 0.5179, 0.7436, 0.8331], ["Al", 0.0652, 0.219, 0.7692], ["Al", 0.0535, 0.7992, 0.5986], ["O", 0.3968, 0.8777, 0.7351], ["Si", 0.4689, 0.6183, 0.5682], ["Si", 0.3262, 0.4403, 0.9007], ["N", 0.1795, 0.829, 0.6361], ["O", 0.6788, 0.0377, 0.9774], ["N", 0.5042, 0.1666, 0.5585], ["N", 0.9904, 0.7568, 0.941], ["Al", 0.0463, 0.7672, 0.8451], ["N", 0.2168, 0.0544, 0.6828], ["O", 0.3069, 0.6906, 0.6854], ["N", 0.4713, 0.4351, 0.9031], ["N", 0.0323, 0.1307, 0.6297], ["Si", 0.9497, 0.2406, 0.5311], ["Al", 0.298, 0.768, 0.73], ["N", 0.9126, 0.4856, 0.817], ["Si", 0.9982, 0.9847, 0.5374], ["O", 0.607, 0.5928, 0.4625], ["O", 0.8896, 0.3983, 0.9035], ["O", 0.5947, 0.0254, 0.6223], ["Al", 0.6289, 0.8279, 0.5466], ["O", 0.2305, 0.2372, 0.6518], ["O", 0.7507, 0.2165, 0.6491], ["N", 0.4366, 0.3963, 0.9858], ["O", 0.4103, 0.8161, 0.8379], ["Al", 0.9684, 0.5989, 0.6996], ["Al", 0.6947, 0.7331, 0.8803], ["Al", 0.7666, 0.4993, 0.9067], ["N", 0.1055, 0.5019, 0.7849], ["Al", 0.8223, 0.7853, 0.9445], ["N", 0.2219, 0.5944, 0.6254], ["Al", 0.5257, 0.319, 0.5559], ["O", 0.7372, 0.5956, 0.7855], ["Si", 0.5443, 0.1899, 0.9031], ["Al", 0.9051, 0.8056, 0.7629], ["N", 0.9177, 0.0526, 0.8844], ["N", 0.0933, 0.9905, 0.9451], ["O", 0.2464, 0.8415, 0.9573], ["N", 0.6055, 0.001, 0.7791], ["O", 0.4774, 0.4896, 0.8324], ["O", 0.5194, 0.4605, 0.754], ["Al", 0.4582, 0.3417, 0.8449], ["Si", 0.5761, 0.0607, 0.5745], ["N", 0.7046, 0.0952, 0.5613], ["N", 0.0131, 0.3538, 0.5163], ["Al", 0.1591, 0.3462, 0.5344], ["N", 0.8609, 0.993, 0.5295], ["Si", 0.5086, 0.164, 0.5065], ["Si", 0.2056, 0.28, 0.8449], ["N", 0.9922, 0.9319, 0.6687], ["Al", 0.8898, 0.2098, 0.6285], ["Al", 0.0735, 0.5115, 0.8384], ["N", 0.8271, 0.2323, 0.8515], ["N", 0.9845, 0.6135, 0.4969], ["O", 0.8139, 0.1422, 0.779], ["Al", 0.1633, 0.0804, 0.8214], ["N", 0.3773, 0.9935, 0.6331], ["N", 0.2291, 0.4112, 0.9352], ["Al", 0.1557, 0.8397, 0.7768], ["Al", 0.907, 0.8129, 0.6774], ["Si", 0.4703, 0.5609, 0.8803], ["Al", 0.0724, 0.7325, 0.508], ["N", 0.6438, 0.0869, 0.9079], ["N", 0.4989, 0.3, 0.499], ["Al", 0.8446, 0.9208, 0.8782], ["N", 0.3365, 0.5839, 0.8944], ["N", 0.1787, 0.4997, 0.5351], ["Si", 0.6514, 0.6084, 0.5077], ["Si", 0.9861, 0.4491, 0.773], ["O", 0.9, 0.5517, 0.6578], ["N", 0.3749, 0.4469, 0.6769], ["O", 0.3972, 0.0779, 0.8337], ["N", 0.8422, 0.0414, 0.6183], ["N", 0.129, 0.2965, 0.5844], ["N", 0.8206, 0.2225, 0.508], ["Al", 0.1125, 0.1739, 0.6752], ["O", 0.3272, 0.3085, 0.7298], ["N", 0.212, 0.6848, 0.4882], ["N", 0.0213, 0.9385, 0.5846], ["Si", 0.9033, 0.5874, 0.6133], ["Al", 0.2648, 0.9299, 0.6053], ["N", 0.0064, 0.5211, 0.5864], ["Al", 0.7573, 0.0833, 0.5087], ["N", 0.4654, 0.608, 0.6185], ["N", 0.9655, 0.4629, 0.7246], ["Al", 0.4955, 0.1408, 0.7075], ["N", 0.0387, 0.1257, 0.543], ["O", 0.4024, 0.3921, 0.5571], ["N", 0.4261, 0.0626, 0.4903], ["N", 0.0531, 0.2386, 0.7171], ["N", 0.3877, 0.1047, 0.7494], ["Al", 0.6471, 0.7, 0.7733], ["Al", 0.1126, 0.3411, 0.9155], ["N", 0.2642, 0.2876, 0.5027], ["Si", 0.7015, 0.9188, 0.8062], ["Al", 0.5478, 0.4033, 0.9485], ["O", 0.4142, 0.164, 0.9049], ["N", 0.8283, 0.2885, 0.7193], ["Al", 0.8873, 0.1042, 0.8273], ["O", 0.3604, 0.8362, 0.4921], ["N", 0.0465, 0.6212, 0.8744], ["Al", 0.732, 0.0149, 0.6553], ["N", 0.0486, 0.8953, 0.5014], ["Al", 0.289, 0.8779, 0.8528], ["Si", 0.6522, 0.7926, 0.681], ["N", 0.8359, 0.8458, 0.9913], ["Al", 0.3819, 0.4476, 0.7286], ["Al", 0.1552, 0.5891, 0.579], ["Si", 0.7006, 0.49, 0.5615], ["Si", 0.3793, 0.3648, 0.5098], ["N", 0.2117, 0.2212, 0.7942], ["Si", 0.8273, 0.2772, 0.7689], ["N", 0.5548, 0.6697, 0.8748], ["N", 0.8006, 0.2064, 0.94], ["N", 0.9184, 0.7982, 0.8668], ["Al", 0.5844, 0.33, 0.762], ["O", 0.5389, 0.7473, 0.5768], ["Si", 0.9557, 0.3371, 0.7009], ["Al", 0.3659, 0.8922, 0.9357], ["N", 0.5702, 0.2411, 0.9519], ["Al", 0.9296, 0.3471, 0.8485], ["N", 0.5018, 0.8778, 0.9545], ["N", 0.3263, 0.9653, 0.8936], ["O", 0.756, 0.082, 0.7023], ["O", 0.7524, 0.5223, 0.5175], ["Al", 0.7005, 0.3183, 0.845], ["N", 0.8078, 0.6498, 0.9094], ["N", 0.8941, 0.3773, 0.9844], ["N", 0.6226, 0.7804, 0.7284], ["N", 0.2061, 0.1493, 0.8675], ["Si", 0.7955, 0.9903, 0.5738], ["O", 0.2229, 0.0824, 0.6008], ["N", 0.671, 0.7462, 0.5053], ["Al", 0.6264, 0.9492, 0.9354], ["Si", 0.3006, 0.1087, 0.6464], ["Si", 0.9426, 0.6887, 0.8989], ["O", 0.0235, 0.807, 0.7947], ["N", 0.3558, 0.6435, 0.5434], ["N", 0.0207, 0.2435, 0.9392], ["Si", 0.6803, 0.1547, 0.9532], ["N", 0.9197, 0.7318, 0.6185], ["Si", 0.7722, 0.4937, 0.8129], ["N", 0.1739, 0.7983, 0.875], ["O", 0.0267, 0.1036, 0.8045], ["Si", 0.2786, 0.5702, 0.5091], ["Si", 0.8921, 0.3103, 0.9415], ["Al", 0.022, 0.097, 0.9211], ["N", 0.3128, 0.3541, 0.8595], ["Si", 0.3401, 0.229, 0.7684], ["O", 0.2066, 0.9437, 0.8127], ["Al", 0.3338, 0.3096, 0.6752], ["Si", 0.5436, 0.7171, 0.6244], ["N", 0.1905, 0.887, 0.7287], ["N", 0.5459, 0.0057, 0.6949], ["N", 0.6518, 0.7991, 0.8249], ["Si", 0.1102, 0.1611, 0.5873], ["O", 0.4103, 0.1847, 0.667], ["N", 0.1287, 0.7304, 0.5591], ["O", 0.2131, 0.5799, 0.8348], ["Si", 0.3365, 0.091, 0.8765], ["Si", 0.2188, 0.5823, 0.7864], ["N", 0.6332, 0.1206, 0.4782], ["Si", 0.4988, 0.96, 0.6515], ["O", 0.089, 0.6711, 0.6835], ["N", 0.7206, 0.3558, 0.7894], ["N", 0.575, 0.2588, 0.8622], ["N", 0.6832, 0.466, 0.9491], ["O", 0.6711, 0.6934, 0.6426], ["Al", 0.1191, 0.849, 0.927], ["Al", 0.4868, 0.1013, 0.7956], ["Al", 0.136, 0.9198, 0.6804], ["N", 0.719, 0.4645, 0.857], ["N", 0.6643, 0.3594, 0.5697], ["N", 0.531, 0.8252, 0.6541], ["N", 0.9611, 0.3295, 0.6515], ["Al", 0.7922, 0.1393, 0.8922], ["Al", 0.7486, 0.036, 0.751], ["N", 0.2312, 0.7139, 0.7735], ["Si", 0.9754, 0.0021, 0.6267], ["O", 0.784, 0.554, 0.5919], ["O", 0.7713, 0.9935, 0.8388], ["N", 0.4631, 0.2647, 0.7924], ["Al", 0.402, 0.9474, 0.5208], ["N", 0.5099, 0.6677, 0.7912], ["Al", 0.3002, 0.9929, 0.726], ["N", 0.9058, 0.7255, 0.7203], ["O", 0.3091, 0.8955, 0.5583], ["O", 0.5363, 0.9476, 0.5488], ["Al", 0.0163, 0.4997, 0.5294]]}, "definitions": "The barrier for holes is the channel's valence edge less the insulator's, and that for electrons is the insulator's conduction edge less the channel's. By our own rule, the glass's valence edge passes over one filled level for every 20 anions, which in oxides usually puts it 0.2 to 0.7 eV under the highest, and with nitrogen can put it further. Its conduction edge passes over up to as many empty levels that are spread over fewer than ten atoms.", "run_times": ["r²SCAN and HSE06 on the channel's crystal in our DFT code (8 atoms): 64 s on 16 vCPUs (AMD EPYC).", "melt, quench and vibrations of the glass with PET-MAD, 6 runs (131 atoms): 1,250 to 4,583 s each on 4 vCPUs (AMD EPYC, Intel Xeon).", "r²SCAN relaxation of the glass in our DFT code, 6 runs (131 atoms): 103 to 404 s each on 16 vCPUs (AMD EPYC, Intel Xeon).", "levels of the glass in our DFT code, once with HSE06 and twice with dielectric-dependent PBE0, 6 runs (131 atoms): 139 to 274 s each on 16 vCPUs (AMD EPYC).", "melt and quench of the insulator on the channel with PET-MAD, 10 runs (300 atoms): 1,327 to 4,661 s each on 16 vCPUs (AMD EPYC).", "r²SCAN relaxation of the stack in our DFT code, 10 runs (300 atoms): 220 to 861 s each on 16 vCPUs (AMD EPYC, Intel Xeon)."]}